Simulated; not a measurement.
{"formula": "CaSn7", "space_group": "Fm-3m", "property": "Mössbauer parameters", "of": {"nucleus": "119Sn"}, "method": {"name": "r²SCAN", "program": "dft", "known_error": "In our tests its isomer shifts missed 27 measured ones by 0.12 mm/s on average, and its splittings were typically a quarter off, and too large for tin(II)."}, "notes": ["The parameters are for atoms at rest. Velocities are for the γ ray of 23.87 keV. The splitting has the sign of eQVzz, for the excited level's tabulated quadrupole moment Q of −132 mb (Stone, IAEA, INDC(NDS)-0833, 2021). A site's number counts its element's sites in the structure's order.", "The isomer shift is against CaSnO₃ or SnO₂, from the density at the nucleus by a straight line that is fitted to the measured shifts of 27 sites. How well it ranks similar crystals hasn't been tested.", "Spin–orbit coupling is left out, which can move the gradients at and beside Sn. In our tests it moved some heavy elements' by next to nothing, and Bi's in Bi₂Se₃ by over half.", "The remaining notes are on the crystal's structure and ground state.", "r²SCAN puts grey tin, the reference for Sn, about 0.1 eV per atom too far below white tin, the metal (against the real difference in Mehl et al., arXiv:2010.07168). So a metal's formation energy can be about 0.1 eV too high for each Sn atom, as our fit to measured intermetallics also finds, with a wide scatter. That changes its energy above the hull only where elemental Sn is a competing phase."], "structure": {"cell": {"a": 9.528}, "sites": [["Ca", "4a", 0, 0, 0], ["Sn", "4b", 0.5, 0.5, 0.5], ["Sn", "24d", 0, 0.25, 0.25]], "relaxed_in": "r²SCAN", "starting_structure": "a calculated one from the Alexandria database"}, "values": {"sites": {"Sn1": {"isomer_shift_mm_per_s": 3.11, "quadrupole_splitting_mm_per_s": 0}, "Sn2": {"isomer_shift_mm_per_s": 2.75, "quadrupole_splitting_mm_per_s": 0.97, "Vzz_1e21_V_per_m2": -11.5, "asymmetry": 0.33, "Vzz_axis": "along ⟨110⟩ (towards a neighbouring Ca)"}}, "mean_isomer_shift_mm_per_s": 2.81}, "ground_state": {"method": "r²SCAN", "program": "dft", "energy_above_hull_meV_per_atom": 175, "magnetic_order": "none"}, "notes_on_the_results": {"notes": ["By Löwdin's projections, Sn1's valence shell holds 1.74 s and 2.12 p electrons; Sn2's valence shell holds 1.64 s and 2.42 p electrons, of which the p orbital along the axis of Vzz holds 0.93 electrons, and the two across it 0.75 each on average. These counts move charge from anions to cations, so they compare only between sites with like neighbours, and to about 0.03 electron. In our tests an imbalance of under 0.2 electron followed the gradient poorly. In a few test crystals an s electron was worth about +3.6 mm/s of shift, and a p electron −0.4."]}, "run_times": {"this_property": ["r²SCAN single point with electric field gradients, 2 runs (8 atoms): 10 s (1,024 k-points) and 17 s (12×12×12 k-mesh) on 4 vCPUs (AMD EPYC).", "r²SCAN single point (8 atoms, 432 k-points): 9 s on 4 vCPUs (AMD EPYC).", "Together these used 2.4 vCPU-minutes."]}}